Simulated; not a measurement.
{"material": "amorphous Be₁O₀.₆₁N₀.₂₆ on monolayer WSe₂", "family": "amorphous insulators on monolayer channels", "design": {"channel": "WSe2", "host": "Be", "guest": null, "share": 0.1, "nitrogen": 0.3}, "what": "one periodic stack of amorphous Be₁O₀.₆₁N₀.₂₆ and monolayer WSe₂, with two interfaces", "formula": "Be103W12H8N28O65Se24", "method": "A stack is periodic, with one perfect trigonal prismatic sheet of 12 formula units between the two faces of a film of the insulator. The film was melted and quenched alone by the learned potential PET-MAD, with every mass set to 25 u, and four hydrogens on each face, which extra anions balance (two H₂O in an oxide). Restraints kept it within 21 Å, the anions apart, and each hydrogen on an anion near its face. That potential, with D3's dispersion, laid the sheet on the film and set the stack's height. Then r²SCAN+rVV10 relaxed its atoms for up to about eight steps at Γ, and r²SCAN at one other k-point lined up the sheet and the film's middle by the potentials at their atoms. The insulator's edges are medians over 6 cells of the glass alone, which PET-MAD quenched and r²SCAN relaxed. They are from PBE0 with 1/ε∞ of exact exchange, in one snapshot of PET-MAD's zero-point and 300 K vibrations. The sheet is cut from the 2H crystal, as r²SCAN+rVV10 relaxes that. Its edges are the free sheet's in HSE06, each moved as spin–orbit coupling moves r²SCAN's. The code is our DFT code, but for the crystal, the spin–orbit shifts and the glass's ε∞, which are VASP's.", "check_against_measurements": {"summary": "This method failed its check, against 20 barriers for holes by photoemission on MoS₂ and WS₂ of one or more layers. A change of insulator was 1.31 eV off (root mean square), where 0.5 was allowed and predicting no change gives 1.28. The values were 1.0 eV off, and the worst, one each of TiO₂ and ZnO, 2.5 eV. Three changes of channel on silica were 0.95 eV off, against 0.57. Six conduction edges by internal photoemission were from 0.4 eV too low to 1.4 eV too high. These figures are from before hydrogen was tethered to the anions in the melt. The channel's gap, which the barrier for electrons subtracts, is unchecked, as are the density, the permittivity and the bonds.", "properties": {}}, "caveats": ["The barriers rest on the dipoles of the film's faces, which the potential and the assumed amount of hydrogen set, and the standard errors leave that out. The potential feels no long-range field, and nothing keeps a film unpolarised. So a stack's barriers are for the film's middle, between faces whose own can differ by 2 eV. An insulator that is grown on a sheet may meet it quite differently, and its screening of the sheet's gap isn't included.", "A stack has a gap if r²SCAN gives it over 0.3 eV at its one k-point. The others are averaged in, and the mean is unsound if they are the majority.", "By our own rule, a cell is partly crystallised if its cations' strongest Bragg peak is over half a perfect crystal's. Glassy ones have 0.15 to 0.4 of it, and some lie between.", "The hybrid's gaps of these glasses can miss those of real films by about 2 eV either way. Silica's is 9.9 eV against a measured 8.9 (Afanas'ev and Stesmans, 2000).", "The quick quench leaves defects in some films, such as molecules of water, or silicon with under four anions."], "this_stack": {"electron_barrier_ev": 2.789, "hole_barrier_ev": 2.034, "r2scan_gap_at_one_k_point_ev": 1.855}, "mean_of_all_stacks": {"electron_barrier_ev": 3.007, "hole_barrier_ev": 1.815, "percent_with_a_gap": 100.0}, "partly_crystallised": false, "strongest_bragg_peak_of_the_cations": 0.108, "closest_pair_across_without_hydrogen": {"atoms": "Se–Be", "angstrom": 2.99}, "hydrogens_on_no_anion": 0, "oxygens_with_two_or_more_hydrogens": 0, "quench_ps": 15.6, "structure_from_learned_potential": {"lattice_angstrom": [[11.424, 0.0, 0.0], [-5.712, 9.894, 0.0], [0.0, 0.0, 25.093]], "sites_fractional": [["W", 0.1868, 0.6888, 0.0629], ["Se", 0.8534, 0.3558, 0.9957], ["Se", 0.8505, 0.3531, 0.1277], ["W", 0.3525, 0.0211, 0.0619], ["Se", 0.0185, 0.692, 0.9989], ["Se", 0.0187, 0.6885, 0.1284], ["W", 0.1851, 0.1879, 0.0627], ["Se", 0.8524, 0.854, 0.996], ["Se", 0.8493, 0.8541, 0.1294], ["W", 0.3514, 0.5207, 0.0623], ["Se", 0.019, 0.1877, 0.996], ["Se", 0.0177, 0.1866, 0.1288], ["W", 0.5163, 0.8521, 0.0611], ["Se", 0.1845, 0.5211, 0.9964], ["Se", 0.1848, 0.5205, 0.129], ["W", 0.5176, 0.354, 0.0611], ["Se", 0.1835, 0.0205, 0.9967], ["Se", 0.1884, 0.0234, 0.1292], ["W", 0.684, 0.6876, 0.062], ["Se", 0.35, 0.3536, 0.9955], ["Se", 0.3525, 0.3542, 0.1285], ["W", 0.8523, 0.0203, 0.0619], ["Se", 0.5175, 0.6861, 0.9951], ["Se", 0.5173, 0.6875, 0.1284], ["W", 0.6857, 0.1877, 0.0606], ["Se", 0.35, 0.8534, 0.9953], ["Se", 0.3534, 0.8557, 0.1289], ["W", 0.8504, 0.5206, 0.0623], ["Se", 0.5182, 0.1873, 0.9948], ["Se", 0.5211, 0.1889, 0.1267], ["W", 0.0179, 0.8573, 0.0639], ["Se", 0.6859, 0.5216, 0.9953], ["Se", 0.6821, 0.5197, 0.1276], ["W", 0.0184, 0.3538, 0.0625], ["Se", 0.6856, 0.0197, 0.9949], ["Se", 0.6831, 0.0189, 0.1259], ["O", 0.5421, 0.1838, 0.4953], ["O", 0.7338, 0.7481, 0.6819], ["Be", 0.1141, 0.4063, 0.6938], ["N", 0.5253, 0.0615, 0.3247], ["O", 0.3554, 0.8479, 0.7027], ["O", 0.5231, 0.1392, 0.6129], ["O", 0.2772, 0.8512, 0.2926], ["Be", 0.6436, 0.234, 0.3464], ["Be", 0.9679, 0.1429, 0.7278], ["N", 0.9743, 0.2855, 0.7185], ["N", 0.6177, 0.6565, 0.592], ["O", 0.9353, 0.1013, 0.2739], ["Be", 0.205, 0.1157, 0.3402], ["O", 0.6389, 0.6452, 0.4799], ["Be", 0.9545, 0.6745, 0.878], ["Be", 0.0048, 0.0176, 0.3023], ["Be", 0.0916, 0.1812, 0.2474], ["O", 0.3689, 0.5086, 0.7798], ["O", 0.1144, 0.7766, 0.3765], ["O", 0.0163, 0.2774, 0.3582], ["O", 0.1747, 0.4119, 0.6353], ["N", 0.0162, 0.4901, 0.399], ["Be", 0.2889, 0.681, 0.68], ["O", 0.5402, 0.2196, 0.397], ["Be", 0.7508, 0.4588, 0.5134], ["Be", 0.8663, 0.7663, 0.8004], ["O", 0.4446, 0.9964, 0.7986], ["Be", 0.1031, 0.4912, 0.6062], ["Be", 0.5769, 0.6744, 0.6567], ["Be", 0.2745, 0.0916, 0.2428], ["O", 0.8401, 0.6318, 0.7557], ["N", 0.3767, 0.8809, 0.5674], ["Be", 0.7044, 0.6519, 0.738], ["O", 0.2646, 0.2784, 0.3551], ["Be", 0.6592, 0.2281, 0.7439], ["Be", 0.5223, 0.1074, 0.4435], ["O", 0.4511, 0.5477, 0.3465], ["N", 0.342, 0.1897, 0.6799], ["Be", 0.6989, 0.9738, 0.7024], ["Be", 0.2177, 0.8294, 0.6744], ["Be", 0.78, 0.0402, 0.2653], ["Be", 0.9279, 0.5153, 0.2763], ["Be", 0.8354, 0.8711, 0.7239], ["O", 0.8979, 0.8462, 0.3162], ["O", 0.0141, 0.3987, 0.5573], ["Be", 0.2426, 0.394, 0.4845], ["Be", 0.252, 0.4429, 0.8222], ["N", 0.063, 0.016, 0.5125], ["O", 0.7747, 0.1921, 0.639], ["Be", 0.1335, 0.7486, 0.5028], ["Be", 0.5824, 0.1465, 0.2651], ["O", 0.5889, 0.8981, 0.7493], ["O", 0.8423, 0.0065, 0.7126], ["O", 0.1524, 0.4951, 0.8273], ["N", 0.1891, 0.5573, 0.7199], ["Be", 0.8401, 0.414, 0.4131], ["O", 0.9725, 0.875, 0.7443], ["Be", 0.3378, 0.0352, 0.814], ["O", 0.9045, 0.854, 0.5934], ["O", 0.8194, 0.6295, 0.5313], ["N", 0.9023, 0.8085, 0.43], ["N", 0.1587, 0.336, 0.2618], ["O", 0.6864, 0.965, 0.8369], ["O", 0.8437, 0.5278, 0.2284], ["N", 0.4204, 0.1209, 0.2443], ["Be", 0.216, 0.3092, 0.6026], ["Be", 0.5905, 0.0071, 0.8013], ["O", 0.9458, 0.46, 0.7864], ["Be", 0.2151, 0.8855, 0.3413], ["Be", 0.501, 0.2782, 0.2656], ["N", 0.718, 0.1342, 0.2457], ["Be", 0.5212, 0.9213, 0.5385], ["Be", 0.6906, 0.6411, 0.5367], ["O", 0.0488, 0.0565, 0.3673], ["Be", 0.7909, 0.2928, 0.2659], ["N", 0.661, 0.3238, 0.2832], ["O", 0.7997, 0.9292, 0.4793], ["Be", 0.097, 0.0095, 0.7617], ["Be", 0.6, 0.3685, 0.4241], ["N", 0.6957, 0.613, 0.2904], ["Be", 0.0266, 0.6234, 0.3658], ["O", 0.2069, 0.9, 0.4666], ["O", 0.7153, 0.3777, 0.7321], ["Be", 0.3163, 0.8479, 0.4564], ["N", 0.4332, 0.6594, 0.6784], ["Be", 0.0757, 0.2109, 0.8153], ["Be", 0.3254, 0.7312, 0.5881], ["N", 0.1971, 0.6762, 0.6266], ["Be", 0.9443, 0.7586, 0.56], ["O", 0.2445, 0.5967, 0.2827], ["Be", 0.0084, 0.2661, 0.295], ["Be", 0.8894, 0.3991, 0.5826], ["O", 0.3618, 0.6204, 0.5734], ["O", 0.1473, 0.1364, 0.606], ["N", 0.9826, 0.5599, 0.89], ["Be", 0.796, 0.1114, 0.8278], ["O", 0.4515, 0.7886, 0.3351], ["Be", 0.3245, 0.177, 0.7422], ["Be", 0.4532, 0.4409, 0.7659], ["Be", 0.0273, 0.2725, 0.5476], ["O", 0.1797, 0.3055, 0.5378], ["Be", 0.7691, 0.7637, 0.6197], ["O", 0.5854, 0.7697, 0.4135], ["O", 0.9585, 0.4562, 0.6441], ["O", 0.007, 0.6651, 0.4635], ["Be", 0.4924, 0.831, 0.6925], ["N", 0.3268, 0.1217, 0.8667], ["O", 0.6981, 0.8786, 0.2759], ["O", 0.3779, 0.412, 0.6159], ["Be", 0.6351, 0.3084, 0.6015], ["Be", 0.932, 0.3614, 0.349], ["Be", 0.9963, 0.0109, 0.5713], ["Be", 0.3453, 0.6553, 0.5044], ["O", 0.4836, 0.4029, 0.4255], ["Be", 0.7159, 0.4852, 0.268], ["O", 0.9143, 0.12, 0.5613], ["O", 0.9444, 0.2143, 0.8254], ["Be", 0.4944, 0.934, 0.3627], ["Be", 0.6686, 0.8628, 0.7935], ["O", 0.4403, 0.3726, 0.2773], ["O", 0.0727, 0.7268, 0.6981], ["Be", 0.8547, 0.6326, 0.4608], ["O", 0.5285, 0.4113, 0.5303], ["Be", 0.8922, 0.3058, 0.6707], ["O", 0.3822, 0.5296, 0.4785], ["Be", 0.6619, 0.1959, 0.5293], ["Be", 0.5322, 0.4658, 0.5909], ["N", 0.956, 0.3914, 0.2813], ["O", 0.0813, 0.7705, 0.5568], ["Be", 0.3126, 0.245, 0.8343], ["Be", 0.105, 0.5144, 0.7719], ["O", 0.312, 0.1541, 0.5214], ["O", 0.7861, 0.2948, 0.3722], ["Be", 0.9041, 0.2899, 0.7768], ["Be", 0.4216, 0.3322, 0.6525], ["Be", 0.5176, 0.7017, 0.5591], ["O", 0.1509, 0.3323, 0.4363], ["O", 0.0741, 0.1306, 0.7647], ["Be", 0.4328, 0.103, 0.3625], ["Be", 0.8373, 0.492, 0.7611], ["Be", 0.9728, 0.7445, 0.7284], ["O", 0.214, 0.2985, 0.8436], ["N", 0.7216, 0.1843, 0.7929], ["O", 0.5453, 0.1209, 0.7074], ["Be", 0.3411, 0.5751, 0.7317], ["Be", 0.7845, 0.1225, 0.5865], ["Be", 0.1992, 0.0133, 0.4977], ["Be", 0.5236, 0.6779, 0.4674], ["Be", 0.7869, 0.0261, 0.5172], ["Be", 0.6157, 0.091, 0.6491], ["Be", 0.1816, 0.1594, 0.5373], ["Be", 0.2791, 0.3139, 0.2897], ["Be", 0.7416, 0.7889, 0.4473], ["N", 0.2339, 0.6867, 0.4787], ["Be", 0.321, 0.7464, 0.3024], ["N", 0.6742, 0.0601, 0.5389], ["N", 0.5799, 0.3818, 0.6402], ["N", 0.1587, 0.0971, 0.2721], ["Be", 0.3945, 0.9991, 0.2839], ["Be", 0.0772, 0.3883, 0.4039], ["Be", 0.1155, 0.2275, 0.3845], ["N", 0.512, 0.7859, 0.5072], ["Be", 0.23, 0.0841, 0.6391], ["N", 0.7466, 0.3499, 0.5565], ["Be", 0.94, 0.9354, 0.4745], ["Be", 0.0627, 0.8054, 0.4311], ["Be", 0.8476, 0.6817, 0.3166], ["Be", 0.6338, 0.4299, 0.6992], ["Be", 0.1214, 0.4526, 0.264], ["Be", 0.7478, 0.7748, 0.2892], ["Be", 0.2087, 0.8169, 0.5893], ["Be", 0.0936, 0.5954, 0.4481], ["O", 0.9271, 0.7698, 0.8523], ["Be", 0.392, 0.0028, 0.5995], ["Be", 0.0733, 0.6022, 0.6705], ["Be", 0.5338, 0.5178, 0.3025], ["Be", 0.9466, 0.8997, 0.3772], ["O", 0.9265, 0.6056, 0.3212], ["Be", 0.5434, 0.8647, 0.4497], ["O", 0.5789, 0.5122, 0.7304], ["Be", 0.341, 0.5318, 0.6268], ["O", 0.7366, 0.7774, 0.7796], ["O", 0.6034, 0.9464, 0.6554], ["Be", 0.021, 0.4924, 0.8457], ["O", 0.241, 0.0312, 0.7692], ["O", 0.2458, 0.9499, 0.632], ["Be", 0.4947, 0.6952, 0.3643], ["Be", 0.4603, 0.2512, 0.5145], ["O", 0.2803, 0.0381, 0.3563], ["Be", 0.3949, 0.4076, 0.3801], ["N", 0.7537, 0.4652, 0.447], ["N", 0.4702, 0.9478, 0.4276], ["Be", 0.4357, 0.98, 0.7367], ["O", 0.401, 0.2933, 0.7836], ["Be", 0.4831, 0.1912, 0.6662], ["Be", 0.5049, 0.4831, 0.4783], ["H", 0.6028, 0.8469, 0.2815], ["H", 0.7371, 0.1447, 0.2057], ["H", 0.8809, 0.6136, 0.2103], ["H", 0.3037, 0.5623, 0.2935], ["H", 0.406, 0.1562, 0.8926], ["H", 0.0386, 0.5682, 0.9225], ["H", 0.2448, 0.0659, 0.8904], ["H", 0.7104, 0.241, 0.8222]]}, "structure_after_r2scan": {"lattice_angstrom": [[11.424, 0.0, 0.0], [-5.712, 9.894, 0.0], [0.0, 0.0, 25.093]], "sites_fractional": [["W", 0.1854, 0.7147, 0.0582], ["Se", 0.8528, 0.3819, 0.9903], ["Se", 0.8503, 0.378, 0.124], ["W", 0.3524, 0.0468, 0.058], ["Se", 0.017, 0.7178, 0.9937], ["Se", 0.018, 0.7139, 0.1248], ["W", 0.1855, 0.2152, 0.0585], ["Se", 0.8523, 0.8799, 0.991], ["Se", 0.849, 0.8808, 0.1254], ["W", 0.3517, 0.5461, 0.0581], ["Se", 0.019, 0.2139, 0.9909], ["Se", 0.0164, 0.2125, 0.1244], ["W", 0.5156, 0.8783, 0.0563], ["Se", 0.1854, 0.5469, 0.9919], ["Se", 0.1841, 0.5463, 0.1246], ["W", 0.5175, 0.3802, 0.0573], ["Se", 0.1831, 0.0467, 0.9929], ["Se", 0.1874, 0.0491, 0.1253], ["W", 0.685, 0.7143, 0.0577], ["Se", 0.3506, 0.3799, 0.991], ["Se", 0.3527, 0.3808, 0.1252], ["W", 0.8518, 0.046, 0.0569], ["Se", 0.5175, 0.7117, 0.9907], ["Se", 0.5177, 0.7142, 0.1241], ["W", 0.6859, 0.2142, 0.0563], ["Se", 0.3492, 0.8798, 0.9904], ["Se", 0.3526, 0.8807, 0.1246], ["W", 0.8507, 0.5458, 0.0581], ["Se", 0.5178, 0.2136, 0.9907], ["Se", 0.5208, 0.2147, 0.1235], ["W", 0.0168, 0.8824, 0.0597], ["Se", 0.6854, 0.5474, 0.9911], ["Se", 0.6833, 0.5464, 0.1241], ["W", 0.0172, 0.3796, 0.0576], ["Se", 0.6848, 0.0459, 0.9898], ["Se", 0.6825, 0.0443, 0.1213], ["O", 0.5431, 0.1822, 0.4956], ["O", 0.7313, 0.7411, 0.6834], ["Be", 0.1114, 0.4, 0.6945], ["N", 0.5297, 0.0576, 0.3243], ["O", 0.3529, 0.8407, 0.7038], ["O", 0.5219, 0.1331, 0.6145], ["O", 0.2794, 0.8479, 0.293], ["Be", 0.6464, 0.2295, 0.3463], ["Be", 0.9651, 0.1372, 0.7309], ["N", 0.9726, 0.2818, 0.7223], ["N", 0.6169, 0.6509, 0.5929], ["O", 0.938, 0.0972, 0.2743], ["Be", 0.2062, 0.1112, 0.3402], ["O", 0.6389, 0.6405, 0.4806], ["Be", 0.9772, 0.6998, 0.8756], ["Be", 0.0043, 0.0106, 0.3028], ["Be", 0.095, 0.1753, 0.2494], ["O", 0.3642, 0.4974, 0.7807], ["O", 0.1127, 0.7749, 0.3761], ["O", 0.0179, 0.2746, 0.3578], ["O", 0.1735, 0.4062, 0.6364], ["N", 0.0187, 0.4877, 0.398], ["Be", 0.2866, 0.6732, 0.6811], ["O", 0.5434, 0.2157, 0.3968], ["Be", 0.755, 0.4538, 0.5135], ["Be", 0.869, 0.7694, 0.8007], ["O", 0.439, 0.9846, 0.7999], ["Be", 0.1042, 0.4883, 0.6074], ["Be", 0.5747, 0.6684, 0.6575], ["Be", 0.2785, 0.0875, 0.2455], ["O", 0.8392, 0.6264, 0.7592], ["N", 0.3754, 0.8756, 0.5683], ["Be", 0.7014, 0.6455, 0.7405], ["O", 0.2661, 0.2745, 0.3548], ["Be", 0.6544, 0.2211, 0.7466], ["Be", 0.5236, 0.1044, 0.444], ["O", 0.4511, 0.5419, 0.347], ["N", 0.3402, 0.1849, 0.6807], ["Be", 0.6959, 0.9672, 0.704], ["Be", 0.2151, 0.8227, 0.6756], ["Be", 0.7826, 0.037, 0.2653], ["Be", 0.9306, 0.514, 0.2751], ["Be", 0.8326, 0.8656, 0.724], ["O", 0.8981, 0.8431, 0.317], ["O", 0.0161, 0.3976, 0.5583], ["Be", 0.2433, 0.3897, 0.485], ["Be", 0.2486, 0.4309, 0.8234], ["N", 0.0627, 0.0109, 0.5136], ["O", 0.7736, 0.1866, 0.6411], ["Be", 0.1336, 0.7437, 0.5027], ["Be", 0.5858, 0.143, 0.2644], ["O", 0.5866, 0.8909, 0.7506], ["O", 0.8397, 0.0018, 0.7145], ["O", 0.1472, 0.4797, 0.8276], ["N", 0.1851, 0.5503, 0.7211], ["Be", 0.8409, 0.4098, 0.4125], ["O", 0.9689, 0.8684, 0.7437], ["Be", 0.3306, 0.0214, 0.8146], ["O", 0.9049, 0.848, 0.5952], ["O", 0.8203, 0.6257, 0.5318], ["N", 0.9015, 0.8033, 0.4306], ["N", 0.1618, 0.3314, 0.262], ["O", 0.6779, 0.954, 0.8394], ["O", 0.847, 0.5298, 0.2275], ["N", 0.4245, 0.1169, 0.2436], ["Be", 0.2156, 0.3036, 0.6035], ["Be", 0.5851, 0.9979, 0.8031], ["O", 0.9397, 0.4503, 0.7909], ["Be", 0.2158, 0.8828, 0.3411], ["Be", 0.5045, 0.2757, 0.2649], ["N", 0.7228, 0.1324, 0.2451], ["Be", 0.5203, 0.9163, 0.5395], ["Be", 0.6898, 0.634, 0.5372], ["O", 0.0504, 0.0531, 0.368], ["Be", 0.7943, 0.2902, 0.2663], ["N", 0.664, 0.3212, 0.2826], ["O", 0.7999, 0.9257, 0.4802], ["Be", 0.0944, 0.0017, 0.7621], ["Be", 0.6005, 0.3626, 0.4247], ["N", 0.6975, 0.6109, 0.2909], ["Be", 0.0265, 0.6211, 0.3659], ["O", 0.2064, 0.8958, 0.467], ["O", 0.7147, 0.3716, 0.7345], ["Be", 0.317, 0.8452, 0.4565], ["N", 0.4302, 0.6523, 0.6796], ["Be", 0.0707, 0.1995, 0.8188], ["Be", 0.3238, 0.7257, 0.589], ["N", 0.1953, 0.6696, 0.6278], ["Be", 0.9448, 0.7535, 0.5606], ["O", 0.2486, 0.5946, 0.28], ["Be", 0.0103, 0.2629, 0.2945], ["Be", 0.8912, 0.3969, 0.5839], ["O", 0.3608, 0.6155, 0.5741], ["O", 0.1454, 0.1307, 0.6071], ["N", 0.0158, 0.5923, 0.8875], ["Be", 0.789, 0.1002, 0.8316], ["O", 0.4514, 0.7833, 0.3354], ["Be", 0.3236, 0.1688, 0.7428], ["Be", 0.45, 0.431, 0.7677], ["Be", 0.028, 0.2702, 0.5481], ["O", 0.1805, 0.3016, 0.5387], ["Be", 0.7684, 0.7575, 0.621], ["O", 0.5854, 0.7648, 0.4139], ["O", 0.9579, 0.4498, 0.6463], ["O", 0.0075, 0.6609, 0.4632], ["Be", 0.4895, 0.824, 0.6937], ["N", 0.3154, 0.105, 0.8666], ["O", 0.699, 0.8767, 0.2778], ["O", 0.3772, 0.4066, 0.617], ["Be", 0.6363, 0.3047, 0.6032], ["Be", 0.936, 0.3609, 0.3485], ["Be", 0.9983, 0.0044, 0.5729], ["Be", 0.3455, 0.6521, 0.5044], ["O", 0.4831, 0.3961, 0.4266], ["Be", 0.7194, 0.4833, 0.2685], ["O", 0.9144, 0.1193, 0.562], ["O", 0.9375, 0.2001, 0.8278], ["Be", 0.4967, 0.93, 0.3628], ["Be", 0.6633, 0.8541, 0.7954], ["O", 0.4431, 0.37, 0.2771], ["O", 0.0703, 0.7195, 0.6998], ["Be", 0.8556, 0.6292, 0.4607], ["O", 0.5277, 0.4075, 0.5316], ["Be", 0.8897, 0.3006, 0.6733], ["O", 0.3827, 0.5253, 0.479], ["Be", 0.6613, 0.1918, 0.5303], ["Be", 0.5312, 0.4603, 0.5921], ["N", 0.9598, 0.3901, 0.2803], ["O", 0.0819, 0.7652, 0.557], ["Be", 0.3081, 0.2331, 0.8355], ["Be", 0.0953, 0.4922, 0.7716], ["O", 0.3117, 0.1491, 0.5229], ["O", 0.7896, 0.2919, 0.3711], ["Be", 0.898, 0.28, 0.7812], ["Be", 0.4208, 0.3279, 0.6541], ["Be", 0.5165, 0.6957, 0.5595], ["O", 0.1511, 0.3272, 0.4367], ["O", 0.071, 0.1222, 0.7672], ["Be", 0.436, 0.0977, 0.3626], ["Be", 0.8349, 0.4854, 0.7647], ["Be", 0.9697, 0.7368, 0.7297], ["O", 0.2108, 0.2876, 0.8458], ["N", 0.7157, 0.1748, 0.7958], ["O", 0.5412, 0.1152, 0.7097], ["Be", 0.3375, 0.5674, 0.7334], ["Be", 0.7851, 0.121, 0.5873], ["Be", 0.199, 0.0083, 0.4987], ["Be", 0.5243, 0.6738, 0.468], ["Be", 0.7876, 0.0229, 0.5181], ["Be", 0.6144, 0.0842, 0.6494], ["Be", 0.1808, 0.1545, 0.5382], ["Be", 0.2858, 0.3191, 0.2907], ["Be", 0.7418, 0.7855, 0.4478], ["N", 0.2345, 0.6829, 0.4784], ["Be", 0.3228, 0.7425, 0.3019], ["N", 0.6735, 0.0559, 0.5399], ["N", 0.5795, 0.376, 0.6422], ["N", 0.1565, 0.0853, 0.2723], ["Be", 0.3989, 0.9946, 0.2836], ["Be", 0.0774, 0.3838, 0.4041], ["Be", 0.1161, 0.2236, 0.3843], ["N", 0.5121, 0.7811, 0.5077], ["Be", 0.2278, 0.0779, 0.6403], ["N", 0.7475, 0.3457, 0.558], ["Be", 0.9398, 0.9311, 0.4756], ["Be", 0.0626, 0.8016, 0.4315], ["Be", 0.8491, 0.6792, 0.3172], ["Be", 0.6334, 0.4239, 0.7014], ["Be", 0.125, 0.4491, 0.2634], ["Be", 0.7482, 0.7724, 0.2904], ["Be", 0.2079, 0.8116, 0.5902], ["Be", 0.0943, 0.5917, 0.4477], ["O", 0.9403, 0.7906, 0.8519], ["Be", 0.3904, 0.9981, 0.6002], ["Be", 0.0731, 0.5951, 0.6731], ["Be", 0.5358, 0.5145, 0.3028], ["Be", 0.9475, 0.8967, 0.3781], ["O", 0.9261, 0.6008, 0.321], ["Be", 0.5422, 0.8599, 0.4502], ["O", 0.5774, 0.5046, 0.7332], ["Be", 0.3402, 0.5266, 0.6273], ["O", 0.7346, 0.7721, 0.7812], ["O", 0.6011, 0.9401, 0.6569], ["Be", 0.0293, 0.499, 0.8464], ["O", 0.2382, 0.021, 0.7682], ["O", 0.2438, 0.9436, 0.6333], ["Be", 0.4936, 0.6895, 0.3649], ["Be", 0.4602, 0.2479, 0.5155], ["O", 0.2839, 0.0356, 0.3561], ["Be", 0.3951, 0.4023, 0.3811], ["N", 0.7549, 0.4603, 0.4471], ["N", 0.4708, 0.9447, 0.4277], ["Be", 0.4309, 0.9729, 0.7378], ["O", 0.3982, 0.2833, 0.7852], ["Be", 0.4816, 0.1859, 0.6675], ["Be", 0.5061, 0.479, 0.479], ["H", 0.6037, 0.8454, 0.2844], ["H", 0.7472, 0.1491, 0.2056], ["H", 0.8836, 0.6195, 0.2131], ["H", 0.3092, 0.5615, 0.2903], ["H", 0.3904, 0.1357, 0.8942], ["H", 0.0886, 0.6195, 0.9156], ["H", 0.2292, 0.0478, 0.8879], ["H", 0.7015, 0.2283, 0.8255]]}, "definitions": "The barrier for holes is the channel's valence edge less the insulator's, and that for electrons is the insulator's conduction edge less the channel's. By our own rule, the glass's valence edge passes over one filled level for every 20 anions, which in oxides usually puts it 0.2 to 0.7 eV under the highest, and with nitrogen can put it further. Its conduction edge passes over up to as many empty levels that are spread over fewer than ten atoms.", "run_times": ["r²SCAN and HSE06 on the channel in our DFT code, 2 runs (3 to 12 atoms): 24 to 45 s each on 16 vCPUs (AMD EPYC, Intel Xeon).", "melt, quench and vibrations of the glass with PET-MAD, 6 runs (161 atoms): 1,662 to 3,516 s each on 4 vCPUs (AMD EPYC, Intel Xeon).", "r²SCAN relaxation of the glass in our DFT code, 6 runs (161 atoms): 75 to 212 s each on 16 vCPUs (AMD EPYC).", "levels of the glass in our DFT code, once with HSE06 and twice with dielectric-dependent PBE0, 6 runs (161 atoms): 147 to 275 s each on 16 vCPUs (AMD EPYC).", "melt and quench of the film with PET-MAD, 16 runs (204 atoms): 2,471 to 4,709 s each on 4 vCPUs (AMD EPYC, Intel Xeon).", "relaxation of the sheet on the film with PET-MAD and D3, 16 runs (240 atoms): 630 to 1,949 s each on 4 vCPUs (AMD EPYC, Intel Xeon).", "r²SCAN+rVV10 relaxation of the stack in our DFT code, 16 runs (240 atoms): 73 to 220 s each on 16 vCPUs (AMD EPYC, Intel Xeon)."]}